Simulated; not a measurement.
{"formula": "Li4VCl6F", "space_group": "R3m", "property": "effective masses", "method": {"name": "r²SCAN+U without spin–orbit coupling or phonons, as the bare bands' conductivity masses, averaged over each edge's carriers at 300 K", "program": "The DFT code and BoltzTraP2 26.3.1"}, "notes": ["A carrier's mass is the harmonic mean over directions.", "The distance to the next band is the least at one k-point, among the states within 0.1 eV of the edge.", "A density-of-states mass is that of one band with both spins which would hold as many carriers.", "The moments are held in their order, which a real crystal may have lost at 300 K. Another order, even of nearly the same energy, can halve or double a heavy mass.", "These masses can depend strongly on the U, and with the same U two codes differed by a quarter in one of our tests. Real carriers in such a crystal may hop as small polarons, which are left out.", "Coordinates of k are in the reciprocal axes of the conventional cell.", "The remaining notes are on the crystal's structure and ground state.", "In our tests on five chlorides and bromides, the gap in r²SCAN with a U was up to 1.5 eV too narrow. We have tested no fluoride, whose gap may be several eV too narrow.", "r²SCAN+U can choose the wrong magnetic order, or give one to a crystal that really has none.", "With a U, an order of the d orbitals can distort a crystal far more than it really does."], "caution": "Some of these results are doubtful; see the notes after them.", "structure": {"cell": {"a": 7.162, "c": 17.442}, "sites": [["Li", "3a", 0, 0, 0], ["Li", "9b", 0.1424, 0.8576, 0.8571], ["V", "3a", 0, 0, 0.6416], ["Cl", "9b", 0.1581, 0.8419, 0.7214], ["Cl", "9b", 0.1748, 0.8252, 0.2304], ["F", "3a", 0, 0, 0.8926]], "relaxed_in": "r²SCAN+U (U = 1 eV on V)", "starting_structure": "a calculated one, made by putting other elements into a structure from the Materials Project or the Crystallography Open Database and relaxing it with the learned potential PET-OMat"}, "values": {"electron_mass_mₑ": 8.4, "electron_masses_by_direction_mₑ": {"in the ab plane": 8.1, "along c": 9.1}, "electron_density_of_states_mass_mₑ": 3.6, "effective_density_of_conduction_states_at_300_K_per_cm3": 1.7e+20, "conduction_bottom_at": "Γ", "distance_to_the_next_conduction_band_of_its_spin_eV": 1.42, "distance_to_the_conduction_bottom_of_the_other_spin_eV": 1.21, "hole_mass_mₑ": 5.0, "hole_masses_by_direction_mₑ": {"in the ab plane": 4.6, "along c": 6.1}, "hole_density_of_states_mass_mₑ": 5.3, "effective_density_of_valence_states_at_300_K_per_cm3": 3.1e+20, "valence_top_at": "zone-boundary point k = (0, 0.5, 1)", "distance_to_the_next_valence_band_of_its_spin_eV": 0.07, "distance_to_the_valence_top_of_the_other_spin_eV": 0.7}, "ground_state": {"method": "r²SCAN+U", "program": "dft", "energy_above_hull_meV_per_atom": 47, "magnetic_order": "ferromagnetic", "kind_of_order_is_decided_in_this_method": false}, "notes_on_the_results": {"notes": ["The gap of these bands, 1.49 eV, is well under HSE06's, 2.94, but HSE06 can overstate the gaps of such compounds, so either may be the nearer.", "The remaining notes are on the crystal's structure and ground state.", "The crystal's structure is within 0.1 Å of space group F-43m.", "The crystal's relaxation began in space group F-43m with 12 atoms in the primitive cell, and didn't keep that symmetry.", "The magnetic order is undecided, since the lowest states are too close to rank with confidence. The spins lie 7.1 Å or more apart and hardly couple, so they would be paramagnetic at all but the lowest temperatures.", "The gap depends on the order: in r²SCAN+U and on the same k-points, another state, with opposed spins and no net moment, has a gap that is 0.13 eV wider."], "on_the_method": {"known_error": "We have no test on magnets or on bands as narrow as its electrons' and holes', whose masses depend strongly on the functional and the U, and whose real carriers often hop as small polarons."}}, "run_times": {"this_property": ["r²SCAN+U single point with band energies, 4 runs (12 atoms, 6×6×6 k-mesh, spin-polarised): from 18 s (bands at 32 k-points) to 49 s (bands at 320 k-points) on 16 vCPUs (Intel Xeon), summing to 2.6 min.", "BoltzTraP2, band interpolation and Boltzmann transport (12 atoms, 3 bands, 176 irreducible k-points): 4 s on 4 vCPUs (AMD EPYC).", "Together these used 42 vCPU-minutes."]}}